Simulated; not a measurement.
{"step": "N• + H₂ → N–H + H", "site": "a dangling bond on N, backed by three Ga", "place": "0.8 Å into the GaN from interface 2, the N face, (000-1), of GaN under SiO₂", "stack": "SiO₂ on the polar faces of GaN", "series": ["the step X• + H₂ → X–H + H (X is the site's own atom), at the dangling bonds in a stack of SiO₂ on the polar faces of GaN"], "model": "The clean cell has 266 atoms and is 11.5 × 11.5 Å in the plane. It repeats 12 Å of GaN and 13 Å of amorphous SiO₂, with no vacuum. In the plane the GaN has r²SCAN's lattice constant (a = 3.184 Å). The film is one small, fully bonded network of about 2.3 g/cm³, which stands in for the glass. Interface 1 has 12 Ga–O bonds to the film. Interface 2 has seven N–Si and four N–Ga bonds to the film, with four Ga atoms in the film beside it. Both faces' bonding was chosen by counting electrons, to fill every bond and to offset the crystal's polarisation. The cell has one threefold Ga atom and three threefold O atoms. The cell is one of 48 networks that were annealed by switching bonds under a model of springs, with six H atoms on chosen sorts of site. The learned potential PET-MAD relaxed the lowest, and r²SCAN chose among eight for a low energy, a clean gap, a small field in the channel and a usual density. The cell was aged until 47 anneals and pushes with PET-MAD proposed nothing that r²SCAN put 0.01 eV lower. r²SCAN then relaxed its atoms and its period. A real interface has many local structures, and this is only one.", "method": "Plane-wave PAW DFT in our DFT code, with waves that fade out about a cutoff of 510 eV and end at 561, the one k-point (¼, ¼, ¼) and 0.01 eV of Gaussian smearing. A model of springs sketched routes for this step, with its possible partners and the sides from which they meet. PET-MAD and another learned potential followed those, and proposed 3 routes. The meta-GGA r²SCAN took a single point at each one's top, and relaxed the ends of each, with all atoms free in a fixed lattice. It ran a climbing-image nudged elastic band of five inner images on 1 of them. The screened hybrid HSE06 then relaxed that route's ends and band again. The values in the double range-separated hybrid HISS and the long-range corrected hybrid LC-ωPBE are single points on HSE06's structures. The values in r²SCAN+rVV10 and the GGA RPBE are single points on r²SCAN's structures. The periodic images of each stage's fitted dipole are removed by this study's own model of layered dielectrics. Every functional's start, top and end were solved with a search for lower electronic states. This is one step at one site of one model, and another mechanism can be lower. The energies have no vibrations, tunnelling or temperature.", "known_errors": "Against 10 measured activation energies of H₂'s reaction with dangling bonds and of the H's loss, with zero-point terms, HSE06 was 0.35 eV off on average (16% of their size). That missed our marks, but beat predicting no change between like cases. The others' mean misses were: HISS 0.36 eV (17%), r²SCAN 0.39 eV (18%). At the Si and Ge of a channel, its barriers counted from H₂ in the gas were on average 0.33 eV too low (21%), and its energies to free an H atom 0.48 eV too high (18%). Some of the measured barriers count from H₂ dissolved in the oxide, which could move that first error by 0.1 eV (6%) either way. Those are all in Si, SiGe, SiC or SiO₂, and no other material's, passivant's or step's energy was checked. In 162 cases drawn at random, a wider search from another seed found a top over 0.1 eV lower in r²SCAN for 11, by up to 1.05 eV (65% of its barrier). In 124 cases, VASP's r²SCAN barrier on the same structures differed by 0.01 eV on average (0.9%). A site alone was relaxed once from the clean stack's structure, with no search for lower forms. ", "notes": ["In r²SCAN another route's start, with the reactants placed otherwise, lies 0.06 eV under this one's, so the barrier from there is that much higher.", "In RPBE the top's final energy lies 0.04 eV under an end's, which stands for it."], "conventions": "The reaction energy is the end's less the start's. Each is this route's own local minimum, with the reactants or the products side by side, and their lowest form can lie well under it. Atoms keep their numbers in the clean stack, but for added ones and the site's own H, which follow those, and z runs across the layers. Each near atom is given in one periodic image, so a bond may cross the cell's edge. An IAO charge is an atom's charge in our DFT code's intrinsic atomic orbitals.", "bonds_in_HSE06": {"broken": ["H267–H268"], "formed": ["N15–H267"]}, "barrier_eV": {"HSE06": 0.05, "HISS": 0.13, "LC-ωPBE": 0.12, "r²SCAN": 0.03, "r²SCAN+rVV10": 0.03, "RPBE": 0.0}, "reverse_barrier_eV": {"HSE06": 0.76, "HISS": 0.86, "LC-ωPBE": 0.95, "r²SCAN": 0.65, "r²SCAN+rVV10": 0.67, "RPBE": 0.55}, "reaction_energy_eV": {"HSE06": -0.71, "HISS": -0.72, "LC-ωPBE": -0.83, "r²SCAN": -0.62, "r²SCAN+rVV10": -0.64, "RPBE": -0.55}, "eV over the neutral dangling bond alone and H₂ in the gas": {"start": {"HSE06": 0.66, "HISS": 0.58, "LC-ωPBE": 0.63, "r²SCAN": 0.59, "r²SCAN+rVV10": 0.47, "RPBE": 1.09}, "top": {"HSE06": 0.71, "HISS": 0.71, "LC-ωPBE": 0.75, "r²SCAN": 0.62, "r²SCAN+rVV10": 0.5, "RPBE": 1.09}, "end": {"HSE06": -0.05, "HISS": -0.14, "LC-ωPBE": -0.2, "r²SCAN": -0.03, "r²SCAN+rVV10": -0.17, "RPBE": 0.53}}, "eV over the neutral passivated site alone and a free H atom": {"start": {"HSE06": 1.05, "HISS": 1.01, "LC-ωPBE": 1.11, "r²SCAN": 0.76, "r²SCAN+rVV10": 0.7, "RPBE": 1.12}, "top": {"HSE06": 1.09, "HISS": 1.14, "LC-ωPBE": 1.24, "r²SCAN": 0.8, "r²SCAN+rVV10": 0.73, "RPBE": 1.12}, "end": {"HSE06": 0.33, "HISS": 0.28, "LC-ωPBE": 0.29, "r²SCAN": 0.15, "r²SCAN+rVV10": 0.06, "RPBE": 0.57}}, "reaction_energy_between_the_separated_parts_eV": {"HSE06": -0.38, "HISS": -0.42, "LC-ωPBE": -0.48, "r²SCAN": -0.18, "r²SCAN+rVV10": -0.23, "RPBE": -0.03}, "agreement_of_the_functionals": {"spread_of_the_barrier": "0.13 eV, where HSE06's barrier is 0.05 eV", "all_give_the_reaction_energy_one_sign": true}, "paths": {"HSE06": {"distance_along_it_angstrom": [0.0, 0.46, 0.67, 1.17, 1.73, 2.3, 2.89], "uncorrected_energy_eV": [0.0, 0.03, 0.05, -0.52, -0.67, -0.69, -0.71], "lengths_angstrom": {"N15–H267": [2.26, 1.85, 1.65, 1.06, 1.03, 1.02, 1.02], "H267–H268": [0.75, 0.76, 0.78, 1.29, 1.72, 2.07, 2.55]}}, "r²SCAN": {"distance_along_it_angstrom": [0.0, 0.29, 0.64, 1.2, 1.77, 2.3, 2.91], "uncorrected_energy_eV": [0.0, 0.01, 0.03, -0.48, -0.58, -0.59, -0.62], "lengths_angstrom": {"N15–H267": [2.26, 2.01, 1.68, 1.05, 1.03, 1.03, 1.03], "H267–H268": [0.74, 0.75, 0.78, 1.34, 1.74, 2.07, 2.57]}}}, "hydrogen's_vibrations_in_r²SCAN": {"moving_atoms_with_all_others_held": ["H267", "H268"], "harmonic_modes_per_cm": {"start": [326, 446, 460, 499, 750, 4278], "top": ["180i", 429, 522, 654, 759, 3535], "end": [298, 392, 651, 969, 1063, 3250], "H₂ in the gas": [4437]}, "zero_point_energy_to_add_eV": {"barrier": {"H": -0.053, "D": -0.038}, "top_over_H₂_in_the_gas": {"H": 0.09, "D": 0.06}, "reverse_barrier": {"H": -0.045, "D": -0.032}, "reaction_energy": {"H": -0.008, "D": -0.006}}}, "rates": {"about": "Estimates as (kT/h) exp(−barrier/kT), with any zero-point term above, and with no entropy or tunnelling. They are for atoms that already lie as at that end, so the supply of a reactant isn't in them. A barrier under 0.15 eV has none, nor has a path with no top between its ends, or an end that is held or that lies over a dip. The isotope ratio is from the harmonic partition functions of the modes above. An error of 0.1 eV is a factor of 18 at 125 °C, and of 6 at 400 °C.", "reverse at 125 °C": {"log10_per_second": {"HSE06": 3.9, "HISS": 2.6, "LC-ωPBE": 1.5, "r²SCAN": 5.3, "r²SCAN+rVV10": 5.0, "RPBE": 6.5}, "spread_in_decades": 5.0, "rate_over_that_with_D_for_every_moving_H": 1.6}, "reverse at 400 °C": {"log10_per_second": {"HSE06": 7.8, "HISS": 7.0, "LC-ωPBE": 6.4, "r²SCAN": 8.6, "r²SCAN+rVV10": 8.5, "RPBE": 9.4}, "spread_in_decades": 3.0, "rate_over_that_with_D_for_every_moving_H": 1.5}}, "electrons_in_HSE06": {"gap of GaN, eV": 3.21, "start": {"iao_charges": {"H267": 0.04, "H268": -0.01, "N15": -0.58}, "hirshfeld_spins": {"N15": 0.74}, "localised orbitals over the valence edge of GaN": [{"eV": 2.43, "spin": "down", "filling": 0.0, "largest_shares": {"N15": 0.65}}]}, "top": {"iao_charges": {"H267": 0.04, "H268": 0.08, "N15": -0.64}, "hirshfeld_spins": {"N15": 0.61, "H268": 0.13}, "localised orbitals over the valence edge of GaN": [{"eV": 2.52, "spin": "down", "filling": 0.0, "largest_shares": {"N15": 0.52, "H268": 0.15, "H267": 0.08}}]}, "end": {"iao_charges": {"H267": 0.33, "H268": 0.0, "N15": -0.82}, "hirshfeld_spins": {"H268": 0.7}, "localised orbitals over the valence edge of GaN": [{"eV": 0.77, "spin": "up", "filling": 1.0, "largest_shares": {"H268": 0.68}}]}}, "ends_in_HSE06": {"start": [{"atom": "H267", "bonds_angstrom": {"H268": 0.746}}, {"atom": "H268", "bonds_angstrom": {"H267": 0.746}}, {"atom": "N15", "bonds_angstrom": {"Ga22": 1.917, "Ga29": 1.917, "Ga30": 1.924}, "bond_angles_degrees": [114.3, 119.3, 119.7]}], "end": [{"atom": "H267", "bonds_angstrom": {"N15": 1.023}}, {"atom": "H268", "bonds_angstrom": {}}, {"atom": "N15", "bonds_angstrom": {"H267": 1.023, "Ga29": 1.934, "Ga22": 1.938, "Ga30": 1.946}, "bond_angles_degrees": [103.1, 105.8, 108.4, 109.3, 114.5, 114.7]}]}, "near_atoms_in_HSE06_angstrom": {"start": {"H268": [0.01, -0.23, 0.02], "H267": [-0.35, 0.41, 0.12], "O164": [1.76, -1.06, -0.49], "N15": [0.12, 0.66, 2.31], "O166": [-1.24, 2.15, -0.08], "O253": [-1.48, -1.81, -1.13], "O216": [2.09, 1.57, -0.01], "O255": [-2.8, 0.11, -0.09], "Si179": [2.8, 0.09, -0.14], "Ga29": [-0.35, -1.19, 2.5], "Ga161": [1.23, -2.73, 0.01], "Si192": [-2.57, -1.48, 0.01], "O240": [-1.62, 0.4, -2.45], "Si208": [-2.68, 1.63, 0.35], "Si188": [-1.34, -1.19, -2.64], "N3": [1.01, -2.42, 1.96], "Ga22": [1.95, 1.19, 2.56], "O237": [0.13, -1.41, -3.27], "Ga30": [-1.17, 2.02, 2.75], "N14": [-2.89, 1.46, 2.11], "O212": [2.1, 1.93, -2.86], "Si187": [-1.65, 1.55, -3.56], "O222": [-0.37, 2.53, -3.42], "N44": [-0.35, -1.14, 4.5], "N37": [1.91, 1.17, 4.54], "N45": [-1.19, 1.96, 4.68], "Ga60": [0.14, 0.64, 5.18]}, "top, those over 0.1 Å from the start": {"H268": [0.0, 0.0, 0.0], "H267": [-0.13, 0.42, 0.64]}, "end, those over 0.1 Å from the start": {"H268": [0.36, 0.74, -1.46], "H267": [0.07, 0.79, 1.07], "O164": [1.61, -0.94, -0.37], "N15": [0.13, 0.67, 2.08], "O240": [-1.73, 0.38, -2.48]}}, "run_times": ["r²SCAN relaxation in our DFT code (266 atoms): 59 s on 16 vCPUs (AMD EPYC).", "r²SCAN single point with a search for lower states in our DFT code, 5 runs (265 to 267 atoms): 203 to 389 s each on 16 vCPUs (AMD EPYC, Intel Xeon).", "sketches of the reaction's routes from a model of springs: 3 s on 2 vCPUs (AMD EPYC).", "searches for saddles and their ends with a learned potential, and not DFT (267 atoms): 58 s on one shared H100.", "r²SCAN single point in our DFT code, 3 runs (267 atoms): 104 to 232 s each on 16 vCPUs (AMD EPYC, Intel Xeon).", "r²SCAN relaxation of a reaction's end in our DFT code, 7 runs (265 to 267 atoms): 161 to 508 s each on 16 vCPUs (AMD EPYC, Intel Xeon).", "search of the reaction's routes with the learned potential PET-MAD (267 atoms): 1,772 s on 16 vCPUs (AMD EPYC).", "r²SCAN elastic band in our DFT code (267 atoms): 1,988 s on 32 vCPUs (Intel Xeon).", "HSE06 relaxation in our DFT code (266 atoms): 371 s on 16 vCPUs (AMD EPYC).", "HSE06 single point with a search for lower states in our DFT code, 5 runs (265 to 267 atoms): 39 to 52 s each on one H200.", "HSE06 relaxation of a reaction's end in our DFT code, 3 runs (265 to 267 atoms): 18 to 39 s each on one H200.", "HSE06 elastic band in our DFT code (267 atoms): 191 s on one H200.", "HISS single point with a search for lower states in our DFT code, 5 runs (265 to 267 atoms): 51 to 93 s each on one H200.", "RPBE single point with a search for lower states in our DFT code, 5 runs (265 to 267 atoms): 166 to 456 s each on 16 vCPUs (AMD EPYC, Intel Xeon).", "r²SCAN+rVV10 single point with a search for lower states in our DFT code, 5 runs (265 to 267 atoms): 204 to 472 s each on 16 vCPUs (AMD EPYC, Intel Xeon).", "LC-ωPBE single point with a search for lower states in our DFT code, 5 runs (265 to 267 atoms): 76 to 94 s each on one H200.", "r²SCAN displacements of hydrogen in our DFT code, 3 runs (267 atoms): 643 to 1,520 s each on 16 vCPUs (AMD EPYC, Intel Xeon)."]}